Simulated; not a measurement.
{"formula": "Y2NbRu2", "space_group": "Immm", "property": "surface energy and work function", "of": {"face": "(1 0 1)", "terminations": ["Nb, with Y at 0.74 Å beneath it as cut", "Y, with 2 Ru at 1.07 Å beneath it as cut"]}, "method": {"name": "r²SCAN on a slab", "program": "dft", "known_error": "In our r²SCAN tests, work functions were 0.2 eV too low on average and up to 0.7 (37 faces of 16 crystals), and five elements' mean surface energies within 21% of measurement; compounds' are untested."}, "notes": ["The surface stress is rough: in our test on one face of a metal, it went from 0.8 to 1.9 N/m with the mesh and the thickness.", "The cut breaks 13.7 Y–Nb (3.36 to 3.47 Å), 13.7 Y–Ru (3.03 Å), 6.9 Nb–Ru (2.52 Å) and 6.9 Y–Y (3.60 Å) bonds per nm², for the two new faces together.", "The slab's two sides differ, so its energy and stress are their means, and any pair of numbers is in the order of the terminations.", "The slab is bare and stoichiometric. A learned potential (PET-OMat) chose its cut and starting positions, from which r²SCAN relaxed it, with its middle held. A reconstruction may have been missed, and no other thickness was tried."], "values": {"mean_surface_energy_J_per_m2": 1.86, "work_function_eV": [3.16, 2.79], "mean_tensile_surface_stress_averaged_over_directions_N_per_m": 1.8, "outer_atoms_move_out_from_slab_middle_A": [{"Nb": -0.2}, {"Y": -0.05}]}, "structure": {"cell": {"a": 3.926, "b": 5.806, "c": 9.243}, "sites": [["Y", "4i", 0, 0, 0.295], ["Nb", "2b", 0, 0.5, 0.5], ["Ru", "4g", 0, 0.2732, 0]], "relaxed_in": "r²SCAN", "starting_structure": "a calculated one from the Alexandria database", "slab": {"atoms": 20, "thickness_A": 14.5, "surface_cell": {"a": 5.8, "b": 5.8, "gamma": 119.9}}}, "ground_state": {"method": "r²SCAN", "program": "dft", "energy_above_hull_meV_per_atom": 11, "magnetic_order": "none"}, "notes_on_the_results": {"notes": ["Another cut of this face gives 1.82 J/m²."]}, "run_times": {"this_property": ["The learned potential PET-OMat, first guess at the structure, which DFT may not use (5 atoms): 9 s on 4 vCPUs (AMD EPYC).", "The learned potential PET-OMat, screening and relaxations of candidate slabs, 3 runs (at most 112 atoms): from 21 s (1 face) to 2.1 min (12 faces) on 16 vCPUs, summing to 3.1 min.", "r²SCAN relaxation in a fixed cell, 4 runs (cell with vacuum): from 31 s (15 atoms, 70 k-points, 6 steps) to 2.7 min (40 atoms, 28 k-points, 6 steps) on 16 vCPUs (Intel Xeon), summing to 5.6 min.", "r²SCAN single point, 6 runs: from 11 s (5 atoms, 14×14×14 k-mesh) to 2.6 min (40 atoms, 60 k-points, cell with vacuum) on 16 vCPUs (Intel Xeon), summing to 4.9 min.", "r²SCAN single point, 2 runs (5 atoms): 93 s (1,800 k-points) and 3.2 min (2,100 k-points) on 4 vCPUs (Intel Xeon).", "Together these used 3.9 vCPU-hours.", "These runs were for 4 cuts of its faces together."]}}